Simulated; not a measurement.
{"step": "a step that breaks As3–Al184 and As24–H244 and forms As6–H244 and Ga16–As24, which the search gave in place of As–H + H in a bond of the channel → bare As + H₂, in a cell of charge +1", "site": "a dangling bond on As, backed by two Ga and one Al", "place": "1.0 Å into the GaAs from interface 2, the lower As-terminated (001) face of GaAs under Al₂O₃", "stack": "Al₂O₃ on As-terminated GaAs(001)", "model": "The clean cell has 242 atoms and is 11.3 × 11.3 Å in the plane. It repeats 19 Å of GaAs and 12 Å of amorphous Al₂O₃, with no vacuum. The cell is a periodic stack of 19 Å of GaAs(001), at its own r²SCAN lattice in the plane, and 12 Å of amorphous Al₂O₃, of about 3.1 g/cm³. The channel's two faces have 12 As–Al and 4 As–H bonds, and 4 As–As between their own atoms. The film has just enough oxygen to close every shell. The learned potentials NEP89 and PET-MAD melted the film and cooled it over about 110 ps, with restraints that kept the faces' chosen bonds, the layers and a small dipole, and kept it from crystallising. It was chosen from several such quenches for a clean gap and a weak field in the channel, in r²SCAN. r²SCAN made and undid 24 defects in it, to let it settle, and relaxed its atoms and its period. A real interface has many local structures, and this is only one model. Its faces' As was allowed to bond to the film's metal but not to O, which sets a large dipole. Eight As atoms there are threefold. In HSE06 the film's bands, and probably its defects' levels with them, lie 1.0 eV lower against the channel than on a cation-terminated (001) face, and the barrier for electrons is 0.4 eV in place of 1.4. Measured barriers are nearer the latter.", "method": "Plane-wave PAW DFT in our DFT code, with waves that fade out about a cutoff of 510 eV and end at 561, the one k-point (¼, ¼, ¼) and 0.01 eV of Gaussian smearing. A model of springs sketched routes for this step, with its possible partners and the sides from which they meet. PET-MAD and another learned potential followed those, and proposed 7 routes. The meta-GGA r²SCAN took a single point at each one's top, and relaxed the ends of each, with all atoms free in a fixed lattice. It ran a climbing-image nudged elastic band of five inner images on 3 of them, and the one with about the lowest top is given, with a preference for the named bonds and for low ends. The screened hybrid HSE06 then relaxed that route's ends and band again. The values in the double range-separated hybrid HISS are single points on HSE06's structures. A charge's periodic images are removed by this study's own solution of Komsa and Pasquarello's model for layered dielectrics. A band edge is the bulk's in the same functional, lined up by the potential in its layer. Every functional's start, top and end were solved with a search for lower electronic states. This is one step at one site of one model, and another mechanism can be lower. The energies have no vibrations, tunnelling or temperature.", "known_errors": "Against 10 measured activation energies of H₂'s reaction with dangling bonds and of the H's loss, with zero-point terms, HSE06 was 0.35 eV off on average (16% of their size). That missed our marks, but beat predicting no change between like cases. The others' mean misses were: HISS 0.36 eV (17%), r²SCAN 0.39 eV (18%). At the Si and Ge of a channel, its barriers counted from H₂ in the gas were on average 0.33 eV too low (21%), and its energies to free an H atom 0.48 eV too high (18%). Some of the measured barriers count from H₂ dissolved in the oxide, which could move that first error by 0.1 eV (6%) either way. Those are all in Si, SiGe, SiC or SiO₂, and no other material's, passivant's or step's energy was checked. This stack's HSE06 barrier for holes from GaAs into amorphous Al₂O₃, as a mean over its interfaces, is 1.01 eV (36%) over the median of 3 laboratories' measurements, which span 0.7 eV. This stack's HSE06 barrier for electrons from the valence edge of GaAs into amorphous Al₂O₃, as a mean over its interfaces, is 1.87 eV (54%) under the median of 2 laboratories' measurements. In 162 cases drawn at random, a wider search from another seed found a top over 0.1 eV lower in r²SCAN for 11, by up to 1.05 eV (65% of its barrier). In 124 cases, VASP's r²SCAN barrier on the same structures differed by 0.01 eV on average (0.9%).", "notes": ["The path was begun for the named step, so a more direct one between these ends can be much lower.", "In HSE06 and r²SCAN the step between the relaxed ends differs from its name, as As3–H243 is bonded at both ends and H243–H244 is parted at both ends.", "In HSE06 and r²SCAN H244 starts on As24 alone, and not midway in a bond."], "conventions": "The reaction energy is the end's less the start's. Each is this route's own local minimum, with the reactants or the products side by side, and their lowest form can lie well under it. Atoms keep their numbers in the clean stack, but for added ones and the site's own H, which follow those, and z runs across the layers. Each near atom is given in one periodic image, so a bond may cross the cell's edge. An IAO charge is an atom's charge in our DFT code's intrinsic atomic orbitals. This thin cell's gap is wider than the bulk's, so it can hold a carrier on atoms that it would leave in a thick layer.", "bonds_in_HSE06": {"broken": ["As3–Al184", "As24–H244"], "formed": ["As6–H244", "Ga16–As24"]}, "barrier_eV": {"HSE06": 0.68, "HISS": 0.78, "r²SCAN": 0.63}, "reverse_barrier_eV": {"HSE06": 1.71, "HISS": 1.84, "r²SCAN": 1.62}, "reaction_energy_eV": {"HSE06": -1.03, "HISS": -1.06, "r²SCAN": -0.99}, "agreement_of_the_functionals": {"spread_of_the_barrier": "0.15 eV, or 22% of HSE06's barrier", "all_give_the_reaction_energy_one_sign": true}, "paths": {"HSE06": {"distance_along_it_angstrom": [0.0, 0.93, 1.7, 2.48, 3.64, 4.65, 5.68], "uncorrected_energy_eV": [0.0, 0.12, 0.1, 0.21, 0.69, -0.6, -1.03], "lengths_angstrom": {"As3–Al184": [2.81, 3.07, 3.25, 3.27, 3.29, 3.3, 3.35], "As6–H244": [3.82, 3.81, 3.83, 3.24, 2.11, 1.53, 1.51], "Ga16–As24": [3.59, 3.57, 3.55, 3.43, 3.0, 2.6, 2.5], "Ga16–H244": [2.11, 2.09, 2.08, 1.98, 2.01, 2.42, 2.97], "As24–H244": [1.53, 1.53, 1.53, 1.53, 1.75, 2.6, 3.46], "H243–H244": [3.01, 3.58, 4.13, 3.64, 3.02, 2.34, 1.88]}}, "r²SCAN": {"distance_along_it_angstrom": [0.0, 1.73, 2.19, 3.45, 4.13, 5.14, 5.59], "uncorrected_energy_eV": [0.0, 0.08, 0.13, 0.63, -0.14, -0.94, -0.99], "lengths_angstrom": {"As3–Al184": [2.82, 3.28, 3.28, 3.3, 3.3, 3.33, 3.36], "As6–H244": [3.76, 3.71, 3.35, 2.12, 1.57, 1.51, 1.51], "Ga16–As24": [3.57, 3.56, 3.5, 3.02, 2.75, 2.52, 2.5], "Ga16–H244": [2.07, 2.05, 2.0, 2.0, 2.18, 2.8, 2.96], "As24–H244": [1.53, 1.53, 1.54, 1.76, 2.34, 3.19, 3.47], "H243–H244": [2.97, 4.06, 3.82, 3.06, 2.64, 1.99, 1.92]}}}, "hydrogen's_vibrations_in_r²SCAN": {"moving_atoms_with_all_others_held": ["H244"], "harmonic_modes_per_cm": {"start": [473, 528, 1987], "top": ["547i", 704, 938], "end": [555, 592, 2195]}, "zero_point_energy_to_add_eV": {"barrier": {"H": -0.083, "D": -0.059}, "reverse_barrier": {"H": -0.105, "D": -0.075}, "reaction_energy": {"H": 0.022, "D": 0.015}}}, "rates": {"about": "Estimates as (kT/h) exp(−barrier/kT), with any zero-point term above, and with no entropy or tunnelling. They are for atoms that already lie as at that end, so the supply of a reactant isn't in them. A barrier under 0.15 eV has none, nor has a path with no top between its ends, or an end that is held or that lies over a dip. The isotope ratio is from the harmonic partition functions of the modes above. An error of 0.1 eV is a factor of 18 at 125 °C, and of 6 at 400 °C.", "forward at 125 °C": {"log10_per_second": {"HSE06": 5.4, "HISS": 4.1, "r²SCAN": 6.0}, "spread_in_decades": 1.9, "rate_over_that_with_D_for_every_moving_H": 2.3}, "forward at 400 °C": {"log10_per_second": {"HSE06": 8.7, "HISS": 7.9, "r²SCAN": 9.1}, "spread_in_decades": 1.2, "rate_over_that_with_D_for_every_moving_H": 1.8}, "reverse at 125 °C": {"log10_per_second": {"HSE06": -7.4, "HISS": -9.0, "r²SCAN": -6.3}, "spread_in_decades": 2.7, "rate_over_that_with_D_for_every_moving_H": 2.7}, "reverse at 400 °C": {"log10_per_second": {"HSE06": 1.1, "HISS": 0.2, "r²SCAN": 1.8}, "spread_in_decades": 1.6, "rate_over_that_with_D_for_every_moving_H": 1.9}}, "electrons_in_HSE06": {"gap of GaAs, eV": 1.25, "start": {"iao_charges": {"H243": 0.03, "H244": -0.03, "As3": -0.11, "Ga16": 0.18, "As24": 0.07}, "localised orbitals over the valence edge of GaAs": [{"eV": 1.71, "spin": "both", "filling": 0.0, "largest_shares": {"Ga16": 0.13, "Ga9": 0.07, "H244": 0.06, "As24": 0.06}}]}, "top": {"iao_charges": {"H243": -0.02, "H244": 0.07, "As3": -0.11, "Ga16": 0.18, "As24": -0.09}}, "end": {"iao_charges": {"H243": -0.05, "H244": 0.02, "As3": -0.09, "Ga16": 0.11, "As24": -0.08}}}, "ends_in_HSE06": {"start": [{"atom": "H243", "bonds_angstrom": {"As3": 1.517}}, {"atom": "H244", "bonds_angstrom": {"As24": 1.526}}, {"atom": "As3", "bonds_angstrom": {"H243": 1.517, "Ga11": 2.423, "Ga12": 2.481, "Al184": 2.809}, "bond_angles_degrees": [91.7, 92.2, 97.7, 104.1, 118.6, 135.7]}, {"atom": "Ga16", "bonds_angstrom": {"As6": 2.414, "As7": 2.471, "As21": 2.517}, "bond_angles_degrees": [111.7, 116.8, 130.7]}, {"atom": "As24", "bonds_angstrom": {"H244": 1.526, "Ga32": 2.461, "Ga11": 2.467, "Ga27": 2.469}, "bond_angles_degrees": [99.9, 103.9, 106.7, 110.6, 112.7, 120.5]}], "end": [{"atom": "H243", "bonds_angstrom": {"As3": 1.538}}, {"atom": "H244", "bonds_angstrom": {"As6": 1.51}}, {"atom": "As3", "bonds_angstrom": {"H243": 1.538, "Ga11": 2.439, "Ga12": 2.469}, "bond_angles_degrees": [96.1, 97.5, 102.6]}, {"atom": "Ga16", "bonds_angstrom": {"As7": 2.494, "As24": 2.499, "As21": 2.515, "As6": 2.572}, "bond_angles_degrees": [97.4, 104.5, 105.6, 111.3, 114.8, 120.5]}, {"atom": "As24", "bonds_angstrom": {"Ga11": 2.449, "Ga27": 2.465, "Ga32": 2.48, "Ga16": 2.499}, "bond_angles_degrees": [103.7, 106.2, 108.4, 111.3, 113.1, 113.9]}]}, "near_atoms_in_HSE06_angstrom": {"start": {"H244": [-0.96, 0.39, 0.87], "As24": [-0.04, 1.33, 1.66], "Ga16": [-1.86, -0.67, -0.7], "As6": [-0.44, -2.28, -1.81], "Ga11": [1.33, 2.54, 0.0], "H243": [1.21, -0.13, -1.16], "Ga27": [1.26, -0.33, 2.94], "Ga9": [1.05, -3.1, -0.09], "As7": [-2.58, 1.59, -1.4], "As17": [2.55, -1.74, 1.42], "As3": [2.3, 0.88, -1.48], "As21": [-3.04, -1.68, 1.28], "Ga12": [3.93, -0.33, -0.05], "Ga32": [-1.58, 2.56, 3.13], "Al180": [0.59, -1.74, -4.14], "O215": [0.56, 0.22, -4.47], "O202": [-1.53, -1.24, -4.25], "O196": [2.43, -1.37, -4.01], "Al184": [2.39, 0.47, -4.26], "As19": [2.69, 3.89, 1.52], "As35": [2.68, 1.1, 4.33], "O208": [2.39, 2.35, -4.46], "Ga13": [-4.76, -2.95, 0.01], "As20": [5.45, 1.13, 1.33], "As40": [-0.13, 4.01, 4.4], "O125": [4.25, 0.64, -4.04], "Al154": [5.24, -0.78, -3.52], "Al221": [4.3, 2.44, -4.39], "O116": [4.28, 4.15, -3.75]}, "top, those over 0.1 Å from the start": {"H244": [0.0, 0.0, 0.0], "As24": [-0.12, 1.11, 1.35], "Ga16": [-1.9, -0.48, -0.48], "As6": [0.09, -1.45, -1.53], "Ga11": [1.42, 2.54, 0.1], "H243": [2.04, 0.65, -2.13], "As7": [-2.61, 1.69, -1.39], "As3": [3.05, 1.55, -1.4], "Ga12": [4.0, -0.25, -0.02], "Ga32": [-1.54, 2.48, 2.99], "Al184": [2.4, 0.43, -4.42]}, "end, those over 0.1 Å from the start": {"H244": [1.16, -0.57, -1.29], "As24": [-0.18, 1.14, 1.41], "Ga16": [-1.58, -0.17, -0.19], "As6": [0.08, -1.59, -1.56], "Ga11": [1.38, 2.53, 0.12], "H243": [2.12, 0.76, -2.21], "Ga9": [1.21, -3.13, -0.02], "As7": [-2.56, 1.77, -1.42], "As17": [2.63, -1.68, 1.44], "As3": [3.08, 1.61, -1.36], "Ga12": [4.03, -0.23, -0.01], "Ga32": [-1.5, 2.51, 3.01], "Al184": [2.39, 0.42, -4.41], "As20": [5.54, 1.18, 1.39]}}, "other_routes_in_r²SCAN": ["Its top lies 0.24 eV over the given one's, and in it As6–H243 also forms and H243–H244 doesn't change as named.", "Its top lies 0.24 eV over the given one's, and in it As6–H243 also forms and H243–H244 doesn't change as named.", "Its start relaxed to quite another structure."], "run_times": ["r²SCAN relaxation in our DFT code (242 atoms): 146 s on 16 vCPUs (AMD EPYC).", "r²SCAN single point with a search for lower states in our DFT code, 5 runs (241 to 243 atoms): 100 to 506 s each on 32 vCPUs (AMD EPYC, AMD EPYC 9755, Intel Xeon).", "sketches of the reaction's routes from a model of springs: 3 s on 2 vCPUs (AMD EPYC).", "searches for saddles and their ends with a learned potential, and not DFT (243 atoms): 25 s on one shared H100.", "r²SCAN single point in our DFT code, 7 runs (243 atoms): 59 to 142 s each on 16 vCPUs (AMD EPYC, AMD EPYC 9R45, Intel Xeon, Intel Xeon 6975P-C).", "r²SCAN relaxation of a reaction's end in our DFT code, 15 runs (241 to 243 atoms): 156 to 847 s each on 16 vCPUs (AMD EPYC, AMD EPYC 9755, AMD EPYC 9R45, Intel Xeon, Intel Xeon 6975P-C).", "search of the reaction's routes with the learned potential PET-MAD (243 atoms): 748 s on 16 vCPUs (AMD EPYC).", "r²SCAN elastic band in our DFT code, 3 runs (243 atoms): 581 to 2,208 s each on 32 vCPUs (AMD EPYC, Intel Xeon).", "HSE06 relaxation in our DFT code (242 atoms): 32 s on one H200.", "HSE06 single point with a search for lower states in our DFT code (242 atoms): 48 s on one H200.", "HSE06 relaxation of a reaction's end in our DFT code, 2 runs (241 to 243 atoms): 490 to 1,518 s each on 32 vCPUs (AMD EPYC, AMD EPYC 9755).", "HSE06 relaxation of a reaction's end in our DFT code (243 atoms): 15 s on one H100.", "HSE06 elastic band in our DFT code (243 atoms): 119 s on one H100.", "HSE06 single point with a search for lower states in our DFT code, 3 runs (243 atoms): 46 to 47 s each on one H100.", "HSE06 single point with a search for lower states in our DFT code (241 atoms): 2,234 s on 32 vCPUs (AMD EPYC).", "HISS single point with a search for lower states in our DFT code, 3 runs (243 atoms): 62 to 63 s each on one H100.", "HISS single point with a search for lower states in our DFT code (242 atoms): 74 s on one H200.", "HISS single point with a search for lower states in our DFT code (241 atoms): 2,384 s on 32 vCPUs (Intel Xeon).", "r²SCAN displacements of hydrogen in our DFT code, 3 runs (243 atoms): 208 to 428 s each on 16 vCPUs (AMD EPYC 9R45, Intel Xeon 6975P-C)."]}